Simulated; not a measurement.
{"formula": "CuPt4Se8", "space_group": "F-43m", "property": "relaxed structure and formation energy", "method": {"name": "r²SCAN", "program": "dft", "known_error": "On compounds other than oxides and halides in our tests, it missed measured formation enthalpies by 0.06 eV per atom and volumes by 1.6% on average. Its competing phases and elements may have used any of our builds. Put on one zero, their energies agreed within 0.13 meV per atom in nine of ten, but about one magnetic run in fifty ended in another state."}, "notes": ["A learned potential took the relaxation's first steps, and DFT finished it. No distortion of lower symmetry was looked for, except any that an order of spins or orbitals brings, so the crystal may be unstable against one.", "The values with spin–orbit coupling rest on a further run, with no atom moved. All the others leave it out.", "The hull is built from a list of measured and predicted phases of these elements, in the same method. Most of those were relaxed by a learned potential and then loosely by DFT, which in a few left the potential's cell as it was.", "In our tests the cohesive energies of 22 transition metals missed by 0.4 eV per atom on average, and a compound carries its elements' errors in proportion.", "The states at the Fermi level are averaged over about 0.1 eV.", "A label such as Se1 counts that element's sites, in the structure's order.", "The formation energy is relative to fcc Cu, fcc Pt and trigonal Se.", "Our list of phases has no other structure of this formula, so none was compared."], "values": {"formation_energy_eV_per_atom": -0.403, "energy_above_hull_meV_per_atom": 22, "cohesive_energy_eV_per_atom": 4.01, "band_gap_eV": 0.0, "states_at_fermi_level_per_eV_per_atom": 0.39, "unenhanced_sommerfeld_coefficient_mJ_per_K2_per_mol_of_atoms": 0.92, "density_g_per_cm3": 8.58, "volume_Å3_per_atom": 21.96, "magnetic_order": "none", "formation_energy_with_spin_orbit_eV_per_atom": -0.395, "band_gap_with_spin_orbit_eV": 0.0, "states_at_fermi_level_with_spin_orbit_per_eV_per_atom": 0.4, "dimensions_of_bonding": 3, "is_polar": false, "nearest_neighbours_Å": {"Cu–Se": 2.43, "Pt–Se": 2.5}, "neighbours": {"Cu": "4 Se at 2.43 Å [CuSe₄ tetrahedron]", "Pt": "6 Se (3 at 2.50 and 3 at 2.55 Å) [PtSe₆ octahedron, angles 85 to 94°]", "Se1": "1 Cu at 2.43 Å and 3 Pt at 2.55 Å", "Se2": "3 Pt at 2.50 Å"}, "shortest_distances_of_other_pairs_Å": {"Pt–Pt": 3.63}, "lowest_mixture_of_other_formulas": [{"formula": "PtSe2", "space_group": "P-3m1", "share_of_atoms": 0.885, "formation_energy_eV_per_atom": -0.458, "structure_is_from": "the Materials Project"}, {"formula": "Cu3Se2", "space_group": "P-42_1m", "share_of_atoms": 0.064, "formation_energy_eV_per_atom": -0.191, "structure_is_from": "the Materials Project"}, {"formula": "PtCu3", "space_group": "Pm-3m", "share_of_atoms": 0.051, "formation_energy_eV_per_atom": -0.158, "structure_is_from": "the Materials Project"}], "energy_above_that_mixture_meV_per_atom": 22}, "structure": {"cell": {"a": 10.453}, "sites": [["Cu", "4a", 0, 0, 0], ["Pt", "16e", 0.3772, 0.3772, 0.3772], ["Se", "16e", 0.1341, 0.1341, 0.1341], ["Se", "16e", 0.6161, 0.6161, 0.6161]], "relaxed_in": "r²SCAN", "before_relaxation": {"source": "a guess, made by putting other elements into a known structure and scaling its cell", "space_group": "F-43m", "cell": {"a": 10.546}, "sites": [["Cu", "4a", 0, 0, 0], ["Pt", "16e", 0.3777, 0.3777, 0.3777], ["Se", "16e", 0.1369, 0.1369, 0.1369], ["Se", "16e", 0.6139, 0.6139, 0.6139]]}}, "notes_on_the_results": {"notes": ["Through its 4 Se, Cu shares corners with 12 Pt. Through its 6 Se, Pt shares edges with 6 Pt, and corners with 3 Cu.", "No lower state came from starting with parallel spins.", "Its Fermi level lies about 0.6 eV above a gap of about 0.3 eV, with 1 electron between them for every 13 atoms."]}, "run_times": {"relaxation_and_ground_state": ["The learned potential PET-MAD, first guess at the structure, which DFT may not use (13 atoms): 17 s on 4 vCPUs (Intel Xeon).", "r²SCAN single point, 5 runs (13 atoms): from 10 s (5×5×5 k-mesh, light settings) to 19 s (7×7×7 k-mesh) on 4 vCPUs (AMD EPYC), summing to 79 s.", "r²SCAN relaxation (13 atoms, 5×5×5 k-mesh, 5 steps): 19 s on 4 vCPUs (AMD EPYC).", "r²SCAN single point with band energies (13 atoms, 6×6×6 k-mesh, bands at 47 k-points): 12 s on 16 vCPUs (AMD EPYC).", "r²SCAN single point with density of states (13 atoms, 4×4×4 k-mesh, 8×8×8 k-mesh for the density of states): 18 s on 4 vCPUs (AMD EPYC).", "r²SCAN+SOC single point with density of states (13 atoms, 4×4×4 k-mesh, 8×8×8 k-mesh for the density of states): 22 s on 16 vCPUs (AMD EPYC).", "Together these used 18 vCPU-minutes."]}}